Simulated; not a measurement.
{"material": "amorphous Sm₀.₉Sr₀.₁O₀.₈₈N₀.₃₈ on GaN", "family": "amorphous insulators on GaN and silicon carbide", "design": {"channel": "GaN", "host": "Sm", "guest": "Sr", "share": 0.1, "nitrogen": 0.3}, "what": "one cell of amorphous Sm₀.₉Sr₀.₁O₀.₈₈N₀.₃₈", "formula": "Sm38Sr4N16O37", "method": "Quenched from the melt with the learned potential PET-MAD, which also gave the vibrations, and relaxed with its cell in r²SCAN (our DFT code). The gap with vibrations is from one snapshot, so its difference from the gap at rest is noisy. A gap is at Γ. It passes over one filled level for every 20 anions, and up to as many empty ones that are spread over fewer than ten atoms. The optical permittivity is from r²SCAN in VASP.", "check_against_measurements": {"summary": "Barriers for holes were compared with 18 photoemission values from three groups, mostly of simple oxides on GaN. A change of insulator within one group's values was 0.63 eV off, against 1.03 eV for predicting no change, but among the metal oxides alone it was hardly better than predicting no change. Barriers for electrons failed the same check (1.6 eV off, no better than no change), and oxynitrides, the interface's own dipole and the other properties are unchecked.", "properties": {"barrier for holes": {"bar": "missed, with an error in a change of 0.63 eV, where 0.5 was allowed and predicting no change gives 1.03", "least_change_taken_as_resolved": "0.65 eV"}}, "failed": {"barrier for electrons": "an error in a change of 1.63 eV, against a bar of 0.50 and 1.60 for predicting no change"}}, "known_limit": "Against 12 measured cases on GaN and SiC, ten of this method's conduction edges were within about 0.8 eV, as often high as low. MgO's was about 3 eV too low, and that of an oxide of Al and Ti 1.5 eV too high. So a change in the barrier for electrons between insulators was no better than predicting none. Where our DFT code holds a lanthanide's 4f shell in the core, it uses pslibrary's PAW files with an added f projector. That projector was set by agreement with VASP, so a repeat in VASP isn't wholly independent.", "caveats": ["The learned potential treated Sm as Y. DFT has Sm with its 4f shell in the core, so the edges leave out any 4f levels.", "By our own rule, a cell is partly crystallised if its cations' strongest Bragg peak is over half a perfect crystal's. Glassy ones have 0.15 to 0.4 of it, and some lie between.", "The hybrid's gaps of these glasses can miss those of real films by about 2 eV either way. Silica's is 9.9 eV against a measured 8.9 (Afanas'ev and Stesmans, 2000), and MgO's barriers on GaN are 2.3 eV for holes and 0.1 for electrons, against a measured 1.2 and 2.8 (Supardan and colleagues, 2019)."], "quench_ps": 13.8, "partly_crystallised": false, "density_g_cm3": 6.539, "optical_permittivity_zz": 4.662, "gap_ev": {"r2scan": 2.312, "hse06": 3.022, "dielectric_dependent_pbe0": 3.491, "dielectric_dependent_pbe0_with_vibrations": 3.234}, "cations": {"Sm": {"anions_around": 5.526, "median_bond_angstrom": 2.372}, "Sr": {"anions_around": 5.25, "median_bond_angstrom": 2.557}}, "largest_force_left_ev_angstrom": 0.206, "structure_from_learned_potential": {"lattice_angstrom": [[11.809, 0.0, 0.0], [0.0, 11.809, 0.0], [0.0, 0.0, 11.809]], "sites_fractional": [["Sm", 0.3897, 0.7058, 0.9452], ["O", 0.7407, 0.2237, 0.6381], ["Sm", 0.8803, 0.6429, 0.8727], ["Sm", 0.3575, 0.5774, 0.4903], ["O", 0.816, 0.6916, 0.706], ["Sm", 0.1855, 0.3724, 0.2428], ["Sm", 0.11, 0.3679, 0.5328], ["O", 0.5405, 0.703, 0.8229], ["O", 0.7949, 0.9413, 0.5526], ["Sm", 0.3198, 0.3064, 0.6932], ["O", 0.089, 0.1981, 0.1966], ["O", 0.2201, 0.7479, 0.0242], ["O", 0.6215, 0.5159, 0.17], ["Sm", 0.4351, 0.8896, 0.3987], ["O", 0.9419, 0.0521, 0.7218], ["Sm", 0.9127, 0.8557, 0.6717], ["O", 0.612, 0.2715, 0.3422], ["Sm", 0.9498, 0.0288, 0.9076], ["O", 0.0718, 0.0264, 0.5172], ["N", 0.4609, 0.7165, 0.2826], ["O", 0.6969, 0.1383, 0.1567], ["Sm", 0.8865, 0.1488, 0.164], ["N", 0.2557, 0.8955, 0.331], ["Sm", 0.4229, 0.5326, 0.2177], ["Sm", 0.1488, 0.8489, 0.4951], ["Sm", 0.4136, 0.8128, 0.6938], ["O", 0.4772, 0.0765, 0.4203], ["Sm", 0.0741, 0.6276, 0.3348], ["N", 0.9608, 0.7435, 0.4703], ["N", 0.7701, 0.4707, 0.4281], ["Sr", 0.9127, 0.3146, 0.7288], ["Sm", 0.5905, 0.3159, 0.784], ["N", 0.6587, 0.4602, 0.7001], ["N", 0.7269, 0.7157, 0.0254], ["Sm", 0.6305, 0.5893, 0.37], ["Sr", 0.1721, 0.0918, 0.3501], ["N", 0.8066, 0.4919, 0.9595], ["N", 0.4585, 0.8528, 0.0396], ["Sm", 0.1246, 0.8177, 0.8736], ["Sm", 0.1423, 0.1894, 0.0189], ["O", 0.319, 0.1124, 0.7269], ["Sr", 0.632, 0.87, 0.9019], ["Sm", 0.8699, 0.5886, 0.5467], ["O", 0.3289, 0.1788, 0.9898], ["O", 0.2856, 0.7437, 0.7954], ["Sm", 0.5951, 0.7922, 0.1729], ["O", 0.2368, 0.2832, 0.4055], ["O", 0.4743, 0.6927, 0.5725], ["Sm", 0.9439, 0.3815, 0.0233], ["O", 0.4167, 0.3701, 0.8257], ["N", 0.8444, 0.3521, 0.1766], ["N", 0.1495, 0.0149, 0.8965], ["Sm", 0.8767, 0.1072, 0.5449], ["N", 0.2304, 0.5735, 0.2289], ["O", 0.9546, 0.2727, 0.5217], ["O", 0.2637, 0.4622, 0.604], ["O", 0.1318, 0.2559, 0.6859], ["Sm", 0.8888, 0.8066, 0.0826], ["N", 0.9567, 0.2079, 0.9701], ["Sm", 0.6503, 0.3539, 0.5327], ["N", 0.9279, 0.8351, 0.8897], ["O", 0.749, 0.7089, 0.2648], ["O", 0.3478, 0.9199, 0.5631], ["N", 0.9841, 0.6461, 0.1496], ["Sm", 0.3474, 0.0276, 0.8974], ["Sm", 0.4628, 0.0774, 0.6132], ["N", 0.4806, 0.4711, 0.4003], ["Sm", 0.6259, 0.5477, 0.9684], ["Sm", 0.8846, 0.3426, 0.3631], ["O", 0.4963, 0.9639, 0.7705], ["Sm", 0.4296, 0.2871, 0.3925], ["O", 0.5817, 0.3455, 0.9833], ["Sm", 0.1338, 0.0697, 0.693], ["Sm", 0.8104, 0.5639, 0.1601], ["Sr", 0.1476, 0.6123, 0.6884], ["O", 0.7042, 0.6937, 0.5043], ["Sm", 0.3965, 0.3512, 0.0045], ["N", 0.4813, 0.2646, 0.5995], ["O", 0.6279, 0.908, 0.3192], ["O", 0.9065, 0.9846, 0.093], ["O", 0.1975, 0.6703, 0.4818], ["O", 0.3738, 0.3453, 0.2016], ["O", 0.0475, 0.4449, 0.3638], ["Sm", 0.6539, 0.0918, 0.3269], ["O", 0.0996, 0.845, 0.6839], ["O", 0.9964, 0.4865, 0.6355], ["O", 0.0646, 0.6202, 0.8798], ["Sm", 0.1351, 0.5863, 0.0555], ["Sm", 0.6309, 0.6385, 0.6707], ["Sm", 0.7901, 0.8227, 0.4108], ["O", 0.4253, 0.5425, 0.0239], ["Sm", 0.6573, 0.3199, 0.1587], ["O", 0.8378, 0.1363, 0.3565], ["O", 0.1476, 0.3868, 0.0484], ["Sm", 0.3019, 0.7844, 0.1913]]}, "structure_after_r2scan": {"lattice_angstrom": [[11.641, 0.171, -0.109], [0.171, 12.162, 0.502], [-0.109, 0.502, 12.366]], "sites_fractional": [["Sm", 0.3838, 0.7298, 0.9577], ["O", 0.728, 0.2815, 0.7182], ["Sm", 0.8671, 0.651, 0.8761], ["Sm", 0.4112, 0.5253, 0.5766], ["O", 0.8349, 0.692, 0.6991], ["Sm", 0.1844, 0.3451, 0.2425], ["Sm", 0.116, 0.3506, 0.5305], ["O", 0.5309, 0.6917, 0.8322], ["O", 0.7944, 0.972, 0.509], ["Sm", 0.3342, 0.2729, 0.7254], ["O", 0.1154, 0.1823, 0.1939], ["O", 0.2046, 0.7609, 0.0334], ["O", 0.6017, 0.5141, 0.1705], ["Sm", 0.4511, 0.866, 0.4115], ["O", 0.9432, 0.0588, 0.7062], ["Sm", 0.8907, 0.8758, 0.6797], ["O", 0.6424, 0.271, 0.3743], ["Sm", 0.9401, 0.042, 0.8974], ["O", 0.0937, 0.0112, 0.5033], ["N", 0.472, 0.723, 0.2656], ["O", 0.6812, 0.1377, 0.1813], ["Sm", 0.8711, 0.1477, 0.1541], ["N", 0.2624, 0.872, 0.3487], ["Sm", 0.4148, 0.5293, 0.2352], ["Sm", 0.151, 0.8165, 0.502], ["Sm", 0.3894, 0.7875, 0.6775], ["O", 0.4775, 0.0707, 0.4262], ["Sm", 0.0419, 0.5988, 0.3092], ["N", 0.9858, 0.7219, 0.4463], ["N", 0.7921, 0.5181, 0.3829], ["Sr", 0.9311, 0.2884, 0.7282], ["Sm", 0.6257, 0.3929, 0.8087], ["N", 0.6154, 0.5062, 0.6337], ["N", 0.7148, 0.7169, 0.0237], ["Sm", 0.6077, 0.6096, 0.4053], ["Sr", 0.2127, 0.0701, 0.3558], ["N", 0.7627, 0.4911, 0.9044], ["N", 0.4661, 0.8886, 0.0096], ["Sm", 0.1076, 0.8154, 0.8737], ["Sm", 0.1337, 0.2021, 0.0153], ["O", 0.3523, 0.0697, 0.7495], ["Sr", 0.6327, 0.8656, 0.8806], ["Sm", 0.8795, 0.587, 0.5438], ["O", 0.3119, 0.212, 0.9325], ["O", 0.2755, 0.7581, 0.8137], ["Sm", 0.5945, 0.8273, 0.1635], ["O", 0.2401, 0.2617, 0.4056], ["O", 0.4927, 0.7098, 0.5349], ["Sm", 0.9096, 0.4014, 0.0132], ["O", 0.4177, 0.4101, 0.8111], ["N", 0.8195, 0.3546, 0.1647], ["N", 0.1378, 0.0103, 0.8945], ["Sm", 0.9282, 0.0995, 0.5133], ["N", 0.2173, 0.5879, 0.2351], ["O", 0.9137, 0.2807, 0.5286], ["O", 0.2576, 0.4235, 0.6215], ["O", 0.1445, 0.2169, 0.6662], ["Sm", 0.8807, 0.8021, 0.0806], ["N", 0.948, 0.2255, 0.9647], ["Sm", 0.6532, 0.3401, 0.557], ["N", 0.8948, 0.8505, 0.873], ["O", 0.7792, 0.7576, 0.2355], ["O", 0.329, 0.935, 0.5761], ["N", 0.9669, 0.6131, 0.1246], ["Sm", 0.3357, 0.0278, 0.924], ["Sm", 0.4802, 0.05, 0.6135], ["N", 0.4708, 0.4694, 0.4168], ["Sm", 0.606, 0.569, 0.9841], ["Sm", 0.8616, 0.3426, 0.3544], ["O", 0.5682, 0.8879, 0.6876], ["Sm", 0.4347, 0.2787, 0.4123], ["O", 0.5652, 0.3621, 0.9978], ["Sm", 0.1621, 0.0328, 0.6834], ["Sm", 0.7822, 0.5721, 0.1947], ["Sr", 0.156, 0.5723, 0.7172], ["O", 0.7271, 0.7173, 0.4993], ["Sm", 0.3773, 0.3752, 0.9896], ["N", 0.4809, 0.2498, 0.5993], ["O", 0.6233, 0.9089, 0.3223], ["O", 0.8924, 0.9867, 0.0769], ["O", 0.267, 0.6792, 0.5898], ["O", 0.3882, 0.3428, 0.2062], ["O", 0.0455, 0.4146, 0.3512], ["Sm", 0.6689, 0.083, 0.3576], ["O", 0.0781, 0.8484, 0.6836], ["O", 0.0082, 0.4682, 0.6341], ["O", 0.0575, 0.6232, 0.8833], ["Sm", 0.1466, 0.5811, 0.0535], ["Sm", 0.6411, 0.687, 0.6666], ["Sm", 0.8159, 0.8311, 0.3939], ["O", 0.3816, 0.5554, 0.0343], ["Sm", 0.6226, 0.3187, 0.1719], ["O", 0.8675, 0.139, 0.338], ["O", 0.1557, 0.3861, 0.0469], ["Sm", 0.2845, 0.7729, 0.2093]]}, "run_times": ["r²SCAN and HSE06 on the channel's crystal in our DFT code (4 atoms): 11 s on 16 vCPUs (Intel Xeon).", "melt, quench and vibrations of the glass with PET-MAD, 6 runs (95 atoms): 736 to 1,253 s each on 4 vCPUs (AMD EPYC, Intel Xeon).", "r²SCAN relaxation of the glass in our DFT code, 6 runs (95 atoms): 220 to 1,102 s each on 16 vCPUs (Intel Xeon).", "levels of the glass in our DFT code, once with HSE06 and twice with dielectric-dependent PBE0, 6 runs (95 atoms): 333 to 635 s each on 16 vCPUs (Intel Xeon).", "melt and quench of the insulator on the channel with PET-MAD, 10 runs (282 atoms): 790 to 1,438 s each on 16 vCPUs (AMD EPYC, Intel Xeon).", "r²SCAN relaxation of the stack in our DFT code, 10 runs (372 atoms): 877 to 1,433 s each on 16 vCPUs (Intel Xeon)."]}